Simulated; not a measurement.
{"material": "amorphous Zr₃₉Hf₃₅Ti₁₇La₉ oxide", "nominal_atomic_percent": {"Hf": 11.84, "La": 3.05, "O": 66.16, "Ti": 5.75, "Zr": 13.2}, "how_its_cells_were_made": "The learned potential PET-MAD-S 1.6 cooled 6 melts of about 100 atoms (starting temperature 4200 to 4500 K) at 92 to 99 K/ps, with its pressure corrected to DFT's, to 45% of their starting temperature, and then to 300 K in a few ps. VASP, in r²SCAN+rVV10 without spin, then relaxed each glass's atoms and volume at 0 K. Springs kept the hot anions from pairing. So fast a quench leaves more disorder than a real glass has, and the composition may really crystallise or unmix.", "cell": "Number 5 of 6. One cell's values scatter about the glass's.", "atoms_in_the_cell": {"Hf": 12, "La": 4, "O": 66, "Ti": 5, "Zr": 13}, "structure": {"method": "A learned potential's quench, last relaxed in r²SCAN+rVV10 by our DFT code.", "cubic_cell_side_angstrom": 10.81, "positions_angstrom": {"Hf": [[5.19, 0.39, 9.99], [3.63, 8.26, 8.5], [3.17, 5.43, 2.52], [8.44, 1.74, 4.19], [10.23, 5.0, 5.54], [4.87, 8.37, 3.97], [7.68, 6.33, 8.49], [8.17, 7.77, 4.7], [7.51, 0.4, 1.43], [3.88, 3.01, 4.92], [5.15, 4.79, 0.11], [7.51, 2.85, 9.27]], "La": [[2.92, 8.67, 1.16], [0.23, 7.72, 8.0], [6.97, 7.75, 1.07], [10.54, 1.48, 6.68]], "O": [[2.89, 0.31, 1.94], [10.52, 4.73, 3.58], [6.58, 9.09, 5.0], [9.87, 7.46, 3.39], [9.13, 1.4, 2.32], [3.9, 10.17, 4.17], [0.62, 6.69, 5.73], [8.15, 5.63, 4.92], [4.89, 1.27, 5.57], [9.35, 10.7, 0.19], [2.3, 1.66, 5.2], [0.83, 9.5, 2.85], [10.32, 4.11, 0.53], [1.05, 2.1, 2.29], [3.28, 7.32, 3.24], [2.36, 7.53, 9.86], [0.34, 6.04, 9.52], [3.65, 3.65, 6.91], [4.07, 2.18, 3.05], [3.93, 6.35, 0.68], [4.45, 9.44, 6.86], [3.34, 1.35, 10.3], [7.9, 2.19, 0.32], [0.33, 3.8, 6.88], [2.81, 4.5, 4.17], [9.69, 8.84, 5.6], [5.44, 4.43, 5.2], [10.46, 1.1, 4.44], [5.2, 9.15, 2.14], [6.59, 7.07, 3.37], [9.51, 5.78, 7.43], [1.63, 3.78, 9.33], [9.54, 7.4, 0.83], [5.3, 4.87, 2.23], [8.05, 5.32, 1.96], [3.11, 3.86, 0.92], [6.93, 9.72, 7.69], [4.54, 1.03, 8.09], [5.53, 3.04, 9.86], [6.54, 6.04, 10.29], [3.93, 4.93, 9.24], [4.96, 7.09, 5.62], [2.88, 6.74, 7.4], [5.49, 0.87, 1.12], [8.26, 9.45, 2.28], [6.52, 5.12, 7.35], [0.98, 1.54, 10.75], [6.71, 0.74, 3.32], [8.97, 3.24, 5.64], [9.64, 2.35, 9.07], [7.66, 7.42, 6.64], [0.9, 9.46, 0.06], [8.13, 0.7, 5.85], [1.5, 10.0, 5.45], [2.15, 9.59, 8.07], [1.43, 6.02, 1.51], [7.05, 0.88, 8.94], [5.47, 7.28, 8.2], [8.64, 8.04, 9.13], [7.21, 3.36, 3.92], [4.25, 9.46, 10.06], [8.43, 4.63, 9.33], [10.3, 10.36, 8.39], [6.95, 2.7, 7.19], [1.91, 1.34, 7.88], [6.9, 9.88, 10.68]], "Ti": [[6.08, 8.36, 6.71], [4.83, 0.53, 2.93], [2.51, 1.99, 1.16], [6.87, 5.09, 3.24], [7.18, 4.08, 5.9]], "Zr": [[6.38, 0.75, 6.84], [3.36, 2.85, 8.75], [1.45, 0.6, 3.67], [10.16, 5.65, 1.89], [10.44, 4.29, 8.77], [4.47, 5.61, 6.96], [10.12, 9.14, 1.47], [1.17, 0.03, 9.43], [3.1, 0.13, 6.5], [8.37, 10.02, 9.19], [10.01, 2.17, 0.67], [2.15, 5.56, 10.34], [0.48, 8.35, 4.64]]}}, "density": {"method": "The volume that VASP's r²SCAN+rVV10 gave after the learned potential's quench.", "known_error": "It was 4% from the measured density (root mean square) in 45 oxide glasses and dense films.", "g_per_cm3": 6.81}, "thermal_conductivity": {"method": "Calculated by the harmonic theory of Allen and Feldman, in r²SCAN+rVV10 without spin, by our plane-wave PAW DFT code. That relaxed the cell's atoms again at its volume, to 0.003 eV/Å, and found its force constants by perturbation theory, at 500 eV and Γ. They were interpolated to 4×4×4 wavevectors, with the long-ranged forces of the Born charges. A mode's diffusivity sums its couplings to the others by the heat flux, and we gave that sum's delta function a Gaussian's standard deviation of 1.1 meV, which is four spacings of the lower half of the modes. The modes have Bose–Einstein statistics, and the structure is frozen at every temperature. Anharmonicity, the long free paths of sound waves, any electrons' heat and a film's interfaces are left out.", "known_error": "It usually reads low, and it failed its check on films. For about 55 bulk oxide glasses at room temperature, it gave a median 0.8 of the measured value, and 0.65 to 1.1 for eight in ten. About a quarter of those were measured as diffusivities, which we multiplied by our own heat capacities. For 19 oxide and nitride films the median was 0.8 too, but that range was 0.5 to 1.6, and it predicted the changes between one laboratory's films no better than assuming none. In–Zn and In–Ga–Zn oxides read 0.45 to 0.75, and no oxide of Hf or Zr could be checked. Other temperatures are nearly unchecked, and the cold values can be much lower still, as Si₃N₄'s was at 100 K.", "at_300_k_w_per_m_k": 0.858, "along_x_y_and_z_at_300_k_w_per_m_k": [0.86, 0.844, 0.87], "by_temperature_w_per_m_k": {"100 K": 0.403, "150 K": 0.576, "200 K": 0.703, "250 K": 0.794, "300 K": 0.858, "400 K": 0.937, "500 K": 0.98, "600 K": 1.01}}, "dielectric_response": {"method": "Perturbation theory in r²SCAN+rVV10 by our DFT code, on a shifted 2×2×2 mesh, with the ions' part from the harmonic modes at Γ. One soft mode can dominate that part in a cell.", "known_error": "These weren't themselves checked against measurements. In 356 oxide cells both constants were a median 2% above those of a method in VASP, whose static constant erred by about 25% against measured oxides. That one was 1.6 to 1.8 times too high for five of nine films with much La or Zr, and only 0.4 to 0.6 of the four highest measured constants, those of Nb₂O₅, SrTa₂O₆, LaLuO₃ and a bismuth borate.", "electronic_dielectric_constant": 4.66, "static_dielectric_constant": 26.3, "mean_born_charges_e": {"Hf": 5.1, "La": 4.29, "O": -2.57, "Ti": 4.8, "Zr": 5.18}}, "run_times": ["r²SCAN+rVV10 relaxation, perturbation theory with a field and Allen–Feldman sums in our DFT code (100 atoms): 846 s on 16 vCPUs (AMD EPYC)."]}